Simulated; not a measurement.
{"formula": "BaNi2F8", "space_group": "C2", "property": "band gap", "method": {"name": "HSE06, without phonons or spin–orbit coupling", "program": "dft", "known_error": "In our tests on 44 magnetic insulators of 3d metals, HSE06 missed the measured gap, mostly an edge of absorption, by 0.7 eV on average, and was usually too wide."}, "notes": ["The least direct gap is taken within one spin.", "Excitations within a partly filled d shell can absorb light far below this gap.", "Coordinates of k are in the reciprocal axes of the conventional cell.", "The remaining notes are on the crystal's structure and ground state.", "r²SCAN+U can choose the wrong magnetic order, or give one to a crystal that really has none."], "caution": "The crystal's structure or ground state is in some doubt; see the notes after the results.", "values": {"band_gap_eV": 2.89, "gap_type": "indirect", "valence_top_at": "zone-boundary point k = (1, 0, 0)", "conduction_bottom_at": "Γ", "least_direct_gap_eV": 2.99, "least_direct_gap_at": "Γ", "sizes_of_the_largest_moments_within_atomic_spheres_μB": {"Ni": 0.9}}, "structure": {"cell": {"a": 12.466, "b": 4.83, "c": 5.303, "beta": 107.49}, "sites": [["Ba", "2a", 0, 0, 0], ["Ni", "4c", 0.2482, 0.0908, 0.7468], ["F", "4c", 0.1065, 0.2037, 0.663], ["F", "4c", 0.1078, 0.4793, 0.165], ["F", "4c", 0.2044, 0.7905, 0.903], ["F", "4c", 0.206, 0.9011, 0.3949]], "relaxed_in": "r²SCAN+U (U = 2.4 eV on Ni)", "starting_structure": "a calculated one from the Alexandria database"}, "ground_state": {"method": "r²SCAN+U", "program": "dft", "energy_above_hull_meV_per_atom": 38, "band_gap_eV": 1.19, "magnetic_order": "ferromagnetic", "kind_of_order_is_decided_in_this_method": false}, "notes_on_the_results": {"notes": ["Both edges belong to the majority spin.", "The remaining notes are on the crystal's structure and ground state.", "The magnetic order is undecided, since the lowest states are too close to rank with confidence.", "The gap depends on the order: in r²SCAN+U and on the same k-points, another state, with opposed spins and no net moment, has a gap that is 0.17 eV wider."]}, "run_times": {"this_property": ["HSE06 single point with band energies (11 atoms, 48 k-points, bands at 6 k-points, spin-polarised): 51 s on 16 vCPUs (AMD EPYC)."]}}